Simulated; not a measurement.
{"formula": "Pd4PtCu3", "space_group": "Pmma", "property": "plasma frequency and Fermi velocity", "method": {"name": "r²SCAN", "program": "The DFT code and BoltzTraP2 26.3.1", "known_error": "In our tests on 28 metals, its plasma frequencies missed the measured ones by 13% in the median and were mostly too high, most of all in the magnets Fe and FeSn, at 1.7 and 2.6 times the measured."}, "notes": ["BoltzTraP2 interpolated the bands from 7700 irreducible k-points. The sums over the Fermi surface are at 300 K, without spin–orbit coupling. The plasma frequency is Drude's, unscreened. All electrons are taken to have one mean free path λ, which isn't calculated. Correlations that make electrons heavier are left out."], "values": {"plasma_frequency_eV": 3.44, "rms_fermi_velocity_1e5_m_per_s": 3.1, "resistivity_times_mean_free_path_1e-16_ohm_m2": 14.9, "lowest_plasma_frequency_eV": 2.55, "highest_plasma_frequency_eV": 4.29, "resistivity_times_mean_free_path_along_best_axis_1e-16_ohm_m2": 10.6, "resistivity_times_mean_free_path_along_worst_axis_1e-16_ohm_m2": 25.1}, "structure": {"cell": {"a": 8.845, "b": 5.391, "c": 4.635}, "sites": [["Pd", "4g", 0, 0.2539, 0], ["Pd", "4k", 0.25, 0.2524, 0.3445], ["Pt", "2c", 0, 0, 0.5], ["Cu", "2d", 0, 0.5, 0.5], ["Cu", "2e", 0.25, 0, 0.8366], ["Cu", "2f", 0.25, 0.5, 0.8397]], "relaxed_in": "r²SCAN", "starting_structure": "a calculated one from the Alexandria database"}, "ground_state": {"method": "r²SCAN", "program": "dft", "energy_above_hull_meV_per_atom": 24, "magnetic_order": "none"}, "notes_on_the_results": {"notes": ["The plasma frequency is 4.29 eV along b, 3.27 along a and 2.55 along c, with a root mean square of 3.44. On their own k-mesh, these sums have 0.65 states per eV and atom at the Fermi level.", "The resistivity times λ is 10.6 × 10⁻¹⁶ Ω m² along b, 14.9 along a and 25.1 along c, with a harmonic mean of 14.9."]}, "run_times": {"this_property": ["r²SCAN single point with band energies, 32 runs (16 atoms, 216 k-points): from 28 s (bands at 72 k-points) to 2.2 min (bands at 370 k-points) on 16 vCPUs (Intel Xeon), summing to 43 min.", "BoltzTraP2, band interpolation and Boltzmann transport, 5 runs (16 atoms, 16 bands): from 8 s (165 irreducible k-points) to 60 s (2,880 irreducible k-points) on 4 vCPUs (Intel Xeon), summing to 1.8 min.", "BoltzTraP2, band interpolation and Boltzmann transport (16 atoms, 16 bands, 7,700 irreducible k-points): 3.7 min on 32 vCPUs (AMD EPYC).", "Together these used 14 vCPU-hours."]}}